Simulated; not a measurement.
{"material": "amorphous Si₃₉N₃₆C₂₅ at 3.017 g/cm³", "family": "covalent amorphous films", "design": {"base": "Si", "second": "C", "second_percent": 25, "third": "N", "third_percent": 36, "fourth": null, "fourth_percent": 0, "packing": 102}, "nominal_atomic_percent": {"C": 25.0, "N": 36.0, "Si": 39.0}, "method": "One cell of this glass, which learned potentials quenched from the melt and DFT then relaxed. One cell's values scatter about the glass's. Springs hindered gas molecules from forming while it was hot, and where there is Si they also hinder any O from bonding to C or H. The density is an input. So fast a quench leaves far more dangling bonds than a real film has, and the composition may really crystallise or unmix. VASP then calculated the cells in r²SCAN+rVV10 at one k-point, without spin. A cell counts as relaxed if no force is over 0.15 eV/Å. A learned potential proposes how the ions follow a strain or a field, and directions in which it slides are pinned. That can leave one cell's modulus a fifth too high. The moduli are Voigt's averages, an upper bound. Neighbours are counted within 0.4 Å of the sum of their covalent radii but not across four-membered rings, and their means are over the atoms other than hydrogen. The mean bond length averages each kind of bond's median, and leaves out bonds to hydrogen. The formation energy is from the elements' crystals and molecules, whose runs had their own cutoff and k-meshes, with no correction. The electrons' responses are plain r²SCAN's. The spectrum is of independent electrons on a finer mesh, with the empty bands raised by HSE06's shift. The index is at 633 nm, from ε∞ in a finite field, with that spectrum's dispersion. A defect's absorption can pull a cell's index below √ε∞.", "check_against_measurements": {"summary": "Against measurements on deposited films, at their measured densities, this method's mean error, and its root-mean-square error in a change, were: Young's modulus 15% high and 31% (9 cases, and 4 with no value); index 31% high and 76% (10 cases, and 7 with no value); dielectric constant κ 4% low and 23% (13 cases, and 1 with no value). Over amorphous materials of all sorts, they were 1% high and 2% for 50 bond lengths, and 1% high and 13% for 53 coordination numbers. The index did no better than predicting no change. No formation energy or thermal conductivity was compared.", "properties": {"Young's modulus": {"bar": "missed, with an error in a change of 31%, against a bar of 22% and 143% for predicting no change", "least_change_taken_as_resolved": "37%"}, "dielectric constant κ": {"bar": "missed, with an error in a change of 23%, against a bar of 15% and 40% for predicting no change", "least_change_taken_as_resolved": "27%"}, "mean bond length": {"bar": "missed, with an error in a change of 2.7% among films, against a bar of 2% and 22% for predicting no change", "least_change_taken_as_resolved": "4%"}, "mean coordination number": {"bar": "missed, with an error in a change of 13% (15% among films), against a bar of 10% and 69% for predicting no change", "least_change_taken_as_resolved": "17%"}}, "failed": {"refractive index": "an error in a change of 76%, against a bar of 3.5% and 18% for predicting no change"}}, "atoms_in_the_cell": {"C": 25, "N": 36, "Si": 39}, "density_g_per_cm3": 3.017, "youngs_modulus_gpa": 291.445, "mean_coordination": 3.54, "mean_bond_length_angstrom": 1.749, "formation_energy_ev_per_atom": -0.517, "pressure_gpa": 0.335, "static_dielectric_constant": 9.982, "refractive_index": 2.398, "bulk_modulus_gpa": 196.447, "shear_modulus_gpa": 116.323, "electronic_dielectric_constant": 5.226, "hse06_gap_between_levels_at_gamma_ev": 1.887, "failures": [], "structure_from_the_learned_potential": {"cubic_cell_side_angstrom": 10.15, "positions_angstrom": {"C": [[5.132, 5.765, 8.876], [4.422, 4.049, 4.407], [5.022, 7.062, 8.951], [0.815, 5.642, 7.205], [0.172, 4.451, 6.835], [1.232, 7.646, 5.714], [4.235, 8.981, 3.173], [0.372, 1.188, 2.359], [9.442, 4.713, 5.711], [9.54, 6.077, 5.404], [0.919, 2.874, 8.601], [5.778, 0.922, 7.732], [8.703, 1.197, 7.614], [4.379, 1.059, 1.362], [5.968, 9.193, 1.421], [5.294, 2.97, 3.686], [4.888, 8.371, 8.858], [9.674, 1.82, 4.761], [0.461, 6.542, 6.205], [5.668, 0.372, 0.856], [0.506, 3.179, 7.385], [1.206, 2.271, 9.723], [0.401, 9.897, 9.86], [5.328, 8.438, 2.343], [2.01, 7.527, 4.587]], "N": [[9.343, 9.026, 4.517], [2.649, 0.741, 3.983], [6.351, 3.068, 1.051], [1.784, 3.4, 4.482], [9.494, 8.581, 7.495], [6.727, 8.47, 6.509], [0.579, 4.017, 1.626], [9.902, 6.455, 2.767], [3.591, 4.629, 6.841], [5.591, 5.425, 2.387], [4.761, 6.884, 5.133], [3.767, 9.256, 6.239], [7.646, 9.341, 9.354], [2.002, 7.884, 8.425], [7.583, 7.065, 1.099], [4.159, 2.966, 9.112], [7.282, 7.116, 3.944], [7.206, 3.677, 8.389], [8.15, 4.105, 3.167], [8.53, 4.777, 0.509], [1.087, 0.29, 6.375], [7.473, 1.294, 3.158], [1.37, 8.602, 2.185], [6.43, 5.546, 6.309], [8.717, 9.51, 1.903], [3.111, 0.358, 8.555], [8.511, 1.931, 0.346], [3.354, 1.977, 6.413], [2.375, 5.131, 9.583], [2.566, 5.914, 2.265], [5.539, 0.552, 4.866], [3.053, 0.39, 1.125], [7.287, 2.734, 5.702], [7.801, 6.581, 8.456], [0.04, 6.916, 9.711], [3.515, 3.784, 1.545]], "Si": [[6.721, 5.325, 7.961], [10.054, 1.602, 6.532], [6.403, 6.906, 2.441], [4.091, 1.678, 7.944], [1.422, 6.997, 2.91], [8.656, 3.385, 4.771], [8.983, 7.268, 4.081], [3.058, 3.462, 5.534], [2.06, 0.658, 9.861], [7.265, 2.187, 7.346], [5.907, 9.911, 9.219], [7.667, 3.476, 10.017], [9.342, 4.913, 2.145], [9.014, 0.457, 3.559], [3.726, 4.59, 8.581], [5.6, 9.84, 6.315], [0.408, 8.401, 8.867], [7.609, 8.722, 0.932], [1.152, 2.01, 3.865], [2.677, 0.536, 5.772], [6.475, 1.899, 4.496], [8.971, 0.602, 9.213], [8.563, 6.342, 9.996], [6.457, 3.968, 2.637], [3.938, 4.921, 2.809], [3.703, 8.122, 4.724], [7.868, 8.207, 7.826], [1.405, 6.243, 8.774], [0.154, 2.425, 1.086], [4.466, 0.943, 3.438], [3.327, 8.87, 8.029], [4.528, 2.776, 0.673], [0.205, 9.685, 1.531], [6.446, 7.073, 5.457], [4.805, 5.244, 5.741], [7.14, 1.446, 1.495], [2.688, 9.614, 2.533], [2.132, 4.685, 1.099], [0.126, 9.055, 6.013]]}}, "structure_relaxed_by_dft": {"cubic_cell_side_angstrom": 10.15, "positions_angstrom": {"C": [[5.136, 5.751, 8.892], [4.427, 4.063, 4.398], [5.025, 7.05, 8.978], [0.872, 5.67, 7.101], [0.166, 4.483, 6.807], [1.232, 7.694, 5.706], [4.261, 9.001, 3.179], [0.345, 1.174, 2.384], [9.383, 4.715, 5.768], [9.494, 6.106, 5.403], [0.985, 2.875, 8.587], [5.791, 0.909, 7.739], [8.702, 1.191, 7.615], [4.372, 1.051, 1.392], [5.947, 9.185, 1.394], [5.276, 2.977, 3.67], [4.915, 8.358, 8.841], [9.648, 1.845, 4.774], [0.431, 6.568, 6.113], [5.664, 0.37, 0.86], [0.483, 3.231, 7.433], [1.204, 2.258, 9.734], [0.409, 9.894, 9.884], [5.325, 8.435, 2.325], [2.031, 7.531, 4.609]], "N": [[9.361, 9.031, 4.538], [2.641, 0.713, 3.982], [6.335, 3.051, 1.046], [1.806, 3.359, 4.52], [9.522, 8.617, 7.527], [6.756, 8.49, 6.508], [0.56, 3.993, 1.616], [9.889, 6.448, 2.748], [3.657, 4.605, 6.849], [5.586, 5.424, 2.367], [4.761, 6.911, 5.125], [3.77, 9.282, 6.238], [7.666, 9.337, 9.353], [2.027, 7.887, 8.439], [7.589, 7.058, 1.093], [4.168, 2.946, 9.119], [7.274, 7.141, 3.924], [7.171, 3.675, 8.393], [8.13, 4.106, 3.169], [8.515, 4.764, 0.507], [1.096, 0.357, 6.396], [7.463, 1.302, 3.159], [1.358, 8.573, 2.226], [6.443, 5.574, 6.286], [8.701, 9.531, 1.896], [3.135, 0.339, 8.565], [8.489, 1.919, 0.34], [3.399, 1.968, 6.409], [2.355, 5.118, 9.551], [2.546, 5.895, 2.247], [5.535, 0.541, 4.851], [3.062, 0.34, 1.135], [7.242, 2.723, 5.709], [7.797, 6.59, 8.461], [0.051, 6.897, 9.699], [3.5, 3.788, 1.527]], "Si": [[6.728, 5.334, 7.933], [10.048, 1.66, 6.56], [6.395, 6.909, 2.432], [4.103, 1.662, 7.952], [1.414, 6.954, 2.939], [8.631, 3.412, 4.809], [8.976, 7.263, 4.082], [3.091, 3.456, 5.545], [2.082, 0.66, 9.875], [7.259, 2.173, 7.346], [5.909, 9.906, 9.232], [7.645, 3.471, 10.017], [9.33, 4.903, 2.15], [9.009, 0.467, 3.569], [3.739, 4.573, 8.601], [5.618, 9.853, 6.313], [0.435, 8.401, 8.892], [7.605, 8.716, 0.932], [1.131, 2.011, 3.883], [2.678, 0.554, 5.771], [6.455, 1.904, 4.484], [8.988, 0.587, 9.215], [8.572, 6.331, 9.992], [6.447, 3.962, 2.627], [3.927, 4.918, 2.789], [3.71, 8.164, 4.721], [7.901, 8.21, 7.826], [1.404, 6.231, 8.701], [0.123, 2.391, 1.068], [4.455, 0.904, 3.427], [3.346, 8.864, 8.003], [4.506, 2.757, 0.685], [0.206, 9.664, 1.545], [6.461, 7.102, 5.445], [4.824, 5.263, 5.726], [7.139, 1.429, 1.491], [2.682, 9.582, 2.554], [2.107, 4.674, 1.074], [0.151, 9.108, 6.055]]}}, "run_times": ["melt and quenches on learned NEPs in LAMMPS, and an anneal on PET-MAD-S 1.6, 6 runs (100 atoms): 4,977 to 6,386 s each on 4 vCPUs (AMD EPYC).", "r²SCAN+rVV10 relaxation in VASP, 6 runs (100 atoms): 270 to 1,235 s each on 16 vCPUs (AMD EPYC).", "r²SCAN response to a field in VASP, 4 runs (100 atoms): 714 to 2,100 s each on 16 vCPUs (AMD EPYC, Intel Xeon).", "r²SCAN+rVV10 force constants in VASP, 3 runs (100 atoms): 500 to 852 s each on 16 vCPUs (AMD EPYC).", "r²SCAN+rVV10 elastic constants in VASP, 6 runs (100 atoms): 729 to 1,078 s each on 16 vCPUs (AMD EPYC).", "HSE06 levels in VASP, 4 runs (100 atoms): 91 to 131 s each on 16 vCPUs (AMD EPYC).", "r²SCAN optical spectrum in VASP, 4 runs (100 atoms): 258 to 510 s each on 16 vCPUs (AMD EPYC).", "r²SCAN+rVV10 force constants in VASP, with no result: 370 s on 16 vCPUs (AMD EPYC)."]}